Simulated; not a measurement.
{"formula": "Cu2HgSiTe4", "space_group": "I-42m", "property": "point defect", "of": {"defect": "Cu on Si's site"}, "method": {"name": "HSE06 supercell at one k-point, with the atoms relaxed from where r²SCAN+rVV10 left them after a search in PBEsol, and corrected for its size, with r²SCAN+rVV10's changes of energy in a larger supercell of 128 atoms", "program": "VASP 6.6.1, with our DFT code for the band gap and the permittivities, our DFT code for the step to the valence-band top and the gap's change on relaxing, and pydefect 0.10.1 for the correction", "known_error": "This sort of defect wasn't checked systematically, but donors' levels deeper than 0.1 eV were 0.3 eV from measured ones on average, and anion vacancies' 0.5 eV; those tests had no larger supercell and no relaxation in the hybrid. Any check of this hybrid's levels against measurement, here or in the notes, used r²SCAN's step from the supercell's highest filled level to the valence-band top. None was repeated with the hybrid's own step, which is used here. That step is calculated in our DFT code, and is taken to be the same in VASP."}, "notes": ["Where Cu has a partly filled d or f shell, its levels are less sure, since its starting structures and spins come from semilocal functionals, and a hybrid too can misplace such a shell.", "Each charge's spin was chosen at a k-point that splits degenerate levels, and in PBEsol unless another came close there, so a higher one may be the true one. Only the nearest neighbours are listed, so longer bonds may be left out.", "The remaining notes are on the crystal's structure and ground state.", "The ground state's two gaps alone don't show whether spin–orbit coupling has inverted the bands.", "r²SCAN+rVV10 puts Cu's and Ag's filled d levels too high, so such a compound's gap is typically 0.6 to 1.1 eV too narrow, and can close.", "With spin–orbit coupling a gap in r²SCAN+rVV10 is usually too narrow, unless the bands are inverted, so it needn't be nearer the real one than the gap without."], "caution": "Some of these results are doubtful; see the notes after them.", "values": {"host_band_gap_eV": 0.9, "stable_charges": [0, -1, -2], "further_charges_may_be_stable": true, "transition_levels": [{"charges": "0/-1", "above_valence_band_eV": null, "below_conduction_band_eV": null}, {"charges": "-1/-2", "above_valence_band_eV": 0.48, "below_conduction_band_eV": 0.42}], "capture_of_a_carrier": {"charge_before": -2, "captures": "hole", "zero_phonon_line_eV": 0.48, "relaxation_energy_eV": 0.05, "mean_phonon_energy_meV": null, "huang_rhys_factor": null, "classical_barrier_to_nonradiative_capture_eV": null, "emission_peak_if_radiative_eV": 0.43, "emission_width_at_300_K_eV": 0.12}}, "structure": {"cell": {"a": 6.116, "c": 11.78}, "sites": [["Cu", "4d", 0, 0.5, 0.25], ["Hg", "2a", 0, 0, 0], ["Si", "2b", 0, 0, 0.5], ["Te", "8i", 0.2295, 0.2295, 0.3646]], "relaxed_in": "r²SCAN+rVV10", "starting_structure": "a calculated one from the Materials Project"}, "ground_state": {"method": "r²SCAN+rVV10", "program": "our DFT code", "energy_above_hull_meV_per_atom": 0, "magnetic_order": "none"}, "notes_on_the_results": {"notes": ["Charges from +1 to −3 were calculated, in a supercell of 48 atoms whose images lie 11.3 Å apart. There, at one mean-value k-point, away from Γ, VASP relaxed 18 defect structures with PBEsol, and then, with r²SCAN+rVV10, the best at each charge that the defect held. A relaxation stops, often at its first step in the second functional, once it is predicted to gain under 4 meV more in the first or 8 meV in the second, and that gain is counted. One that runs out of steps may have up to 50 meV left. The size correction (after Kumagai and Oba) uses a static permittivity of 13.5 to 16.0 by axis, from our DFT code's perturbation theory with r²SCAN. That functional gives this crystal a direct gap of only 0.36 eV, so the permittivity is a rough one, from a coarse k-mesh that avoids the points of high symmetry.", "VASP then relaxed the perfect cell and five of the defect's structures in HSE06, on the same lattice but without dispersion forces. The perfect cell's atoms moved by up to 0.03 Å, which gained 0.10 eV, and the defect's structures were given the same moves beforehand. The valence-band top is the perfect cell's highest level, moved by HSE06's own step from its k-point to the true top. The gap of 0.90 eV is HSE06's by our DFT code on r²SCAN's structure, plus the 0.05 eV by which relaxing widened it in the crystal's own cell. These values leave out spin–orbit coupling, which narrows the ground state's gap by 0.16 eV. The step from the perfect cell's highest filled level to the valence-band top is 0.20 eV, by two HSE06 runs in our DFT code: the relaxed perfect supercell at its one k-point, and the crystal's own cell on a k-mesh, with its atoms given that part of the supercell's moves which keeps the crystal's symmetry. Having only one k-point shifts that level, usually downwards through the exact exchange, and counting the step from it cancels that error.", "A carrier is widely spread in the hybrid. In so small a cell its exchange with itself and the size correction then make its level too deep, so that isn't settled. In our tests such acceptors came out 0.15 to 0.35 eV deeper than measured.", "A charge of +1 isn't counted, since its last carriers are probably the band's own, which only so small a cell holds near the defect.", "With r²SCAN+rVV10, VASP also relaxed the states that are stable or nearly so in a larger supercell, of 128 atoms whose images lie 17.0 Å apart, and corrected them likewise. That changed their energies by +0.11 eV at 0, +0.09 eV at −1, +0.09 eV at −2 and +0.04 eV at −3. HSE06 wasn't run in that cell, and its energies at those charges are given the same changes.", "As the Fermi level rises through the gap, the defect's charge seems to go from +1 to 0, then −1, then −2. (+1/0) isn't settled, and came out 0.07 eV above the valence-band top and 0.82 eV below the conduction-band bottom. (0/−1) isn't settled, and came out 0.29 eV above the valence-band top and 0.61 eV below the conduction-band bottom. (−1/−2) lies 0.48 eV above the valence-band top and 0.42 eV below the conduction-band bottom.", "Counting from the valence-band top, the study from r²SCAN+rVV10's energies, in HSE06's gap of 0.85 eV on r²SCAN's structure, has (0/−1) not settled; (−1/−2) at 0.71 eV. Not all of that study's levels are settled.", "At a charge of −2, with one unpaired electron and 43% of the atoms' spin on one Cu and two Te, it has 4 Te at 2.54 Å, where Si had 4 Te at 2.52 Å. At a charge of −1, with two unpaired electrons and 46% of the atoms' spin on one Cu and four Te, it has 4 Te at 2.52 to 2.55 Å, where Si had 4 Te at 2.52 Å. At a charge of 0, with one unpaired electron and 42% of the atoms' spin on three Te and one Cu, it has 4 Te at 2.52 to 2.56 Å, where Si had 4 Te at 2.52 Å. At a charge of +1, it has 4 Te at 2.51 to 2.56 Å, where Si had 4 Te at 2.52 Å.", "The defect's own relaxation in HSE06 gained 0.03 eV at +1, 0.02 eV at 0, 0.02 eV at −1, 0.03 eV at −2 and 0.03 eV at −3. At a charge of +1 and 0 a carrier has a wide orbital, which in so small a cell gains up to 0.10 eV too much by exchange with itself, so it may be bound that much less.", "At a charge of −2 the defect can capture a hole from the valence-band top, which frees 0.48 eV. The atoms then move, and give 0.05 eV to phonons, so the emission peaks at 0.43 eV. They relax too little within the cell for the phonons' energy to be told from noise, but by a classical estimate the band is 0.12 eV wide at half its height at 300 K. As it came, that energy is 16 meV, for a Huang–Rhys factor of 2.9, which is only for information. The two states' parabolas cross 1.00 eV up, which is the classical barrier to capture without light. Any error in HSE06's gap passes into these energies. With so little relaxation the barrier can't be told from noise either. In our one test, HSE06 put the emission of C in GaN 0.6 eV too low.", "The closed shell at a charge of −3 didn't come out stable, but may be, since in r²SCAN the size correction and the valence-band top's move to HSE06's come to over two thirds of its level's height."]}, "run_times": {"this_property": ["Our DFT code, r²SCAN single point, 2 runs (8 atoms): 7 s (75 k-points) and 16 s (200 k-points) on 4 vCPUs (AMD EPYC).", "Our DFT code, r²SCAN single point with band energies, 4 runs (8 atoms, 5×5×5 k-mesh): from 11 s (bands at 3 k-points) to 19 s (bands at 70 k-points) on 4 vCPUs (AMD EPYC), summing to 55 s.", "Our DFT code, HSE06 single point with band energies (8 atoms, 75 k-points, bands at 2 k-points): 59 s on 16 vCPUs (AMD EPYC).", "Our DFT code, HSE06 single point (8 atoms, 75 k-points): 40 s on 16 vCPUs (AMD EPYC).", "Our DFT code, r²SCAN DFPT permittivity and Born charges with their ground state (8 atoms, 75 k-points): 3.9 min on 16 vCPUs (AMD EPYC).", "Our DFT code, r²SCAN DFPT Γ-point phonons with their ground state (8 atoms, 75 k-points): 12 min on 16 vCPUs (AMD EPYC).", "pydefect, finite-size charge corrections, 29 runs: 2 to 4 s each on 4 vCPUs (AMD EPYC), summing to 93 s.", "Our DFT code, HSE06 single point of the perfect supercell for the step to the valence-band top (48 atoms, 1 k-point): 20 s on 16 vCPUs (Intel Xeon).", "Our DFT code, HSE06 single point with band edges, on the relaxed atoms, for the step to the valence-band top (8 atoms, 125 k-points): 23 s on 16 vCPUs (Intel Xeon).", "Our DFT code, HSE06 single point with band edges for the step to the valence-band top (8 atoms, 125 k-points): 22 s on 16 vCPUs (Intel Xeon).", "Its runs, timed or not, include those on the perfect crystal, and the semilocal search for the defect's structures."]}}